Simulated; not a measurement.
{"step": "Ti(CH3)F3* + H* → TiF3* + CH4*", "face": "γ-TiAl(110)", "about": "Part of a network of reactions for the thermal atomic layer deposition of TiAl on itself. The slab was cut from the crystal at rev-vdW-DF2's lattice (a = 2.808, c = 4.064 Å), and is 8.4 Å thick, with its lowest 57% of atoms held and Al outermost. Its indices are those of the usual four-atom cell, whose a is √2 times that one. In rev-vdW-DF2 it had the lowest surface energy, by only 1 to 3%, of 8 endings of 5 low-index faces that aren't polar, each in its smallest cell, at chemical potentials midway between those of the film's equilibria with its two neighbouring solids. In rev-vdW-DF2's tests of this slab with Cl, CO and an adatom, a finer k-mesh than the energies' moved an energy of adsorption by up to 0.02 eV (1.3%), a wider cell (where the site was the same) by 0.02 eV (1.4%), and more held layers by 0.09 eV (6.0%), where the percentages are of those energies' mean size. The film is taken to be this form of the crystal, though it may grow in another, or be amorphous. The clean slab has no moment in rev-vdW-DF2, but r²SCAN+rVV10 has a magnetic state that is 5 meV an atom lower, which isn't used.", "method": "Plane-wave PAW DFT in our DFT code. rev-vdW-DF2 made the structures and vibrations, from starts that learned potentials proposed, and r²SCAN+rVV10, optB88-vdW and RPBE are single points on those structures. optB88-vdW is close kin to rev-vdW-DF2, so their agreement shows little, and RPBE has no dispersion, so it binds large fragments too weakly. A star marks what is adsorbed. Each fragment is alone in its cell on a clean face, where a film that grows is crowded and rough. Energies are electronic, with no zero-point energy unless they say so. The slab is Al48Ti36, with its lowest 48 atoms held, in a cell of 1.37 nm² by 25 Å, with a dipole correction. Its k-mesh is 2×2 shifted for structures and 3×3 for energies, which are extrapolated from a Gaussian smearing of 0.2 eV. Each energy had a search for lower electronic states. rev-vdW-DF2's also tested for a magnet, and the other methods have spin only where it found one. Wavenumbers are with the slab held still, so by the reduced mass the stretch of a bond to one of its atoms is too low, by up to about half where that atom is much the lighter. Reactants and products are each at their lowest found, and apart, from runs that aren't among those timed here. Atoms count as bonded within 1.22 times the sum of their covalent radii plus 0.1 Å, and hollows of different stacking aren't told apart.", "search": "The learned potential PET-MAD began 18 scans and 40 guesses with the bonds half made, and refined the lowest, which it also tried at 24 other places. Another learned potential climbed from 32 copies of the lowest tops. DFT tried 2 of the lowest paths, and a lower one may exist. Moves between sites and conformers are taken to be faster than the step. One calculator jumped between all these structures, which is the likely cause of any warning on its trajectory's energy.", "known_errors": ["Against 15 barriers of small molecules on Ru, Rh, Ir and NiAl, derived from measurements (three are those of functionals that match molecular beams, one of them RPBE), the mean absolute error was 0.41 eV (46% of the mean size) in rev-vdW-DF2, 0.50 (55%) in r²SCAN+rVV10, 0.35 (39%) in optB88-vdW and 0.16 (18%) in RPBE. On average rev-vdW-DF2 put the 7 from the gas 0.56 eV (77%) too low, the 5 splittings on the surface 0.29 eV (31%) too low and the 3 recombinations 0.28 eV (22%) too high. In rev-vdW-DF2, 29 differences between them of over 0.2 eV (0.87 on average) were 58% off, and 86% had the right sign. So rev-vdW-DF2 missed our pass mark (0.2 eV and 25%, with differences under 50% off and 85% right in sign). RPBE met it. Trends between faces are barely tested. No measured case had a halogen, a precursor or a large ligand, or was on Mo or a silicide.", "In all 26 whole reactions that were checked against tabulated enthalpies (of metal halides, carbonyls and RuO₄), all four methods put the way from the gaseous precursor to the film too far uphill, by a mean 1.6 to 1.9 eV a molecule (47% to 57% of the mean size). Their spread doesn't show this error, and how it's shared among the steps is unknown.", "A random 162 steps were searched again on PET-MAD alone, about three times as hard and from another seed. In rev-vdW-DF2 its top was over 0.1 eV lower (about 14% of a typical barrier) in 24, and that much higher in 11. Only 10 of the lower ones were converged saddles that lead to the products, and those were at most 0.5 eV lower.", "As a test of the program alone, VASP made r²SCAN+rVV10 single points on the same structures for 1099 steps of smaller fragments without spin. Its barriers differed from our DFT code's by a mean 0.004 eV (0.6% of their mean size), and by at most 0.03."], "outcome": "The top is a saddle that was converged on DFT's forces, with a negative curvature along its mode. DFT relaxations from its two sides gave the structures before and after it. Those could stop at 0.05 eV/Å, so either may be a shelf and no true minimum.", "top_above_the_reactants_eV": {"rev-vdW-DF2": 1.38, "r²SCAN+rVV10": 1.45, "optB88-vdW": 1.37, "RPBE": 1.18, "range": "0.27 eV, 20% of their mean size (0.08 eV without RPBE)"}, "reaction_energy_eV": {"rev-vdW-DF2": 0.55, "r²SCAN+rVV10": 0.71, "optB88-vdW": 0.54, "RPBE": 0.1, "range": "0.61 eV, 128% of their mean size (0.17 eV without RPBE)", "signs": "agree"}, "rates": {"about": "By transition-state theory, at kT/h over the highest in free energy of the top and the two sides, with no tunnelling, diffusion or count of equivalent paths. Where two fragments meet, a constant is per site, and is to be multiplied by both coverages. The adsorbate's atoms vibrate harmonically on a rigid slab, with imaginary modes and those under 50 cm⁻¹ raised to that, which understates the entropy of what is loosely bound.", "°C": [200, 300, 400], "forward": {"rev-vdW-DF2_zero_point_change_to_the_top_eV": -0.03, "rev-vdW-DF2_prefactor_over_the_top_at_300_°C_per_s": "3.2e+13", "log10_rate_constant_per_s": {"rev-vdW-DF2": [-1.0, 1.6, 3.4], "r²SCAN+rVV10": [-1.8, 1.0, 2.9], "optB88-vdW": [-0.9, 1.7, 3.5], "RPBE": [1.2, 3.4, 4.9], "range": [3.0, 2.4, 2.0], "range_without_RPBE": [0.9, 0.7, 0.6]}}, "backward": {"rev-vdW-DF2_zero_point_change_to_the_top_eV": -0.11, "rev-vdW-DF2_prefactor_over_the_top_at_300_°C_per_s": "1.3e+10", "log10_rate_constant_per_s": {"rev-vdW-DF2": [2.5, 3.8, 4.7], "r²SCAN+rVV10": [3.4, 4.6, 5.4], "optB88-vdW": [2.5, 3.8, 4.7], "RPBE": [-0.1, 1.7, 2.9], "range": [3.5, 2.9, 2.5], "range_without_RPBE": [0.9, 0.8, 0.7]}}}, "in_rev-vdW-DF2": {"apart": {"Ti(CH3)F3*": "Ti to 4 Al and 1 Ti; C to 1 Al; F to 1 Al (×3)", "H*": "H to 1 Al and 2 Ti", "TiF3*": "Ti to 4 Al and 1 Ti; F to 1 Al (×3)", "CH4*": "no bond to the slab"}, "along_the_path": {"before": {"eV_against_the_top_on_the_structures_mesh": -0.27, "parting_Ti1–C2_Å": 2.11, "forming_C2–H9_Å": 2.22, "bonded": "Ti to 4 Al and 1 Ti; F to 1 Al (×3); H to 1 Al"}, "top": {"eV_against_the_top_on_the_structures_mesh": 0.0, "parting_Ti1–C2_Å": 2.24, "forming_C2–H9_Å": 1.54, "bonded": "Ti to 4 Al and 1 Ti; F to 1 Al (×3); H to 1 Al"}, "after": {"eV_against_the_top_on_the_structures_mesh": -0.84, "parting_Ti1–C2_Å": 3.2, "forming_C2–H9_Å": 1.1, "bonded": "Ti to 4 Al and 1 Ti; F to 1 Al (×3)"}}, "at_the_top": {"bonds_to_the_slab_Å": {"Ti1–Al(s)": [2.75, 2.86, 2.88, 3.01], "Ti1–Ti(s)": [2.86], "F6–Al(s)": [1.83], "F7–Al(s)": [1.86], "F8–Al(s)": [1.85], "H9–Al(s)": [1.91]}, "own_bonds_Å": {"Ti1–C2": 2.24, "C2–H3": 1.11, "C2–H4": 1.1, "C2–H5": 1.1, "Ti1–F6": 2.07, "Ti1–F7": 2.01, "Ti1–F8": 2.01, "Ti1–H9": 1.81}, "bader_charge_e": -1.78, "bader_charges_e": {"Ti1": 1.44, "C2": -0.26, "H3": 0.01, "H4": 0.03, "H5": 0.03, "F6": -0.87, "F7": -0.86, "F8": -0.86, "H9": -0.44}, "work_function_eV": {"clean": 4.29, "with_it": 4.34}, "d_band_centre_of_the_bonded_atoms_when_clean_eV": 1.13, "largest_move_of_a_slab_atom_Å": 0.15, "wavenumbers_cm-1": "862i 95 108 114 125 158 168 179 212 222 293 322 335 369 400 433 441 477 811 905 1168 1384 1402 1542 2868 3017 3071", "structure_Å": "Ti1 0.00 0.00 1.54; C2 -0.87 1.03 3.34; H3 -0.16 0.40 3.92; H4 -0.60 2.08 3.47; H5 -1.88 0.83 3.69; F6 1.44 -1.46 1.84; F7 -1.37 -1.43 1.91; F8 1.58 1.20 1.88; H9 -1.35 1.16 1.88; Ti(s) 0.12 -0.17 -1.31; Al(s) -1.92 -1.60 0.14; Al(s) 2.11 -1.64 0.15; Al(s) -1.97 1.24 0.07; Al(s) 2.16 1.26 0.12"}}, "doubts": ["Some of these results are doubtful; see the notes after them."], "notes_on_the_results": {"doubts": ["TiF3* has a moment, but r²SCAN+rVV10 would make the whole slab a magnet. So that method ran without spin, and its energy includes rev-vdW-DF2's change with spin, of -0.01 eV.", "TiF3* has a moment in RPBE that differs from rev-vdW-DF2's by over 2 μB, so that energy may include the slab's own magnetism."]}, "run_times": ["a search for a fragment's poses with the learned potential PET-MAD (92 atoms): 835 s on 16 vCPUs (AMD EPYC).", "a search for a step's saddles with the learned potential PET-MAD (93 atoms): 2,601 s on 16 vCPUs (Intel Xeon).", "rev-vdW-DF2 search for a saddle and its ends in our DFT code, with the learned potential PET-MAD choosing the steps (93 atoms): 490 s on 16 vCPUs (AMD EPYC).", "rev-vdW-DF2 relaxation of a slab in our DFT code (84 atoms): 24 s on 16 vCPUs (AMD EPYC).", "rev-vdW-DF2 single point on a slab in our DFT code, with a search for lower electronic states, 3 runs (84 to 93 atoms): 22 to 559 s each on 16 vCPUs (AMD EPYC).", "r²SCAN+rVV10 single point on a slab in our DFT code, with a search for lower electronic states, 2 runs (84 to 93 atoms): 85 to 416 s each on 16 vCPUs (AMD EPYC, Intel Xeon).", "optB88-vdW single point on a slab in our DFT code, with a search for lower electronic states, 2 runs (84 to 93 atoms): 35 to 74 s each on 16 vCPUs (AMD EPYC, Intel Xeon).", "RPBE single point on a slab in our DFT code, with a search for lower electronic states, 2 runs (84 to 93 atoms): 26 to 60 s each on 16 vCPUs (AMD EPYC).", "searches for saddles and their ends with a learned potential, and not DFT (93 atoms): 17 s on one shared H100.", "rev-vdW-DF2 force constants of an adsorbate by finite differences in our DFT code, 2 runs (93 atoms): 239 to 901 s each on 16 vCPUs (AMD EPYC, Intel Xeon)."]}